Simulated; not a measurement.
{"formula": "TlNO2", "space_group": "P3_121", "property": "orbital make-up of the electronic states", "method": {"name": "r²SCAN, with Löwdin's projections of the states", "program": "our DFT code", "known_error": "In our tests on 61 crystals, our DFT code and VASP agreed within 0.05 eV on a centre and 1 point on a share nine times in ten, but another choice of orbitals often changes a share by 10 to 60% of itself, and typically moves a centre by 0.1 eV, or by 0.3 for an early metal's d and 0.7 for a metal's p."}, "notes": ["Our DFT code projects the states on free atoms' orbitals, made orthogonal by Löwdin's method, and our own script averages over energy, so counts and shares are approximate.", "A shell's centre is the mean energy of the middle 80% of its filled states, over all its element's atoms, and its marks are the means around their 10% and 90% points. Its count includes its share of the bonds, so a formally empty shell has one too.", "What a shell has below the lowest energy that is counted, as in the 2s bands of N, O and F, is left out, so its count can be short.", "Energies are from the valence-band top, and states are counted down to −12 eV, or −17 for Tl 6s. A shell may have gaps between its marks, so its centre is a mean and needn't be a level. Weight in a distant band can pull a mark far out, and the centre too.", "The shares of the highest filled and the lowest empty state are means over any states that are degenerate with them. Those within 0.3 eV can differ, since a flatter band nearby can outweigh that state.", "The rest of the states lies in shells that aren't named, such as most elements' outer s, or in no orbital, as between the atoms.", "These states are calculated without spin–orbit coupling, which would split Tl 6p.", "The remaining notes are on the crystal's structure and ground state.", "The gap in r²SCAN is typically 20 to 30% too narrow, by our tests."], "values": {"filled_shells": {"Tl 6s": {"electrons_per_atom": 1.9, "centre_eV": -3.48, "lower_mark_eV": -5.6, "upper_mark_eV": -1.2}, "Tl 6p": {"electrons_per_atom": 0.6, "centre_eV": -3.89, "lower_mark_eV": -9.4, "upper_mark_eV": -0.5}, "N 2p": {"electrons_per_atom": 2.5, "centre_eV": -6.29, "lower_mark_eV": -7.9, "upper_mark_eV": -0.9}, "O 2p": {"electrons_per_atom": 4.4, "centre_eV": -4.18, "lower_mark_eV": -8.8, "upper_mark_eV": -0.8}}, "shares_within_0.3_eV_of_the_valence_band_top_percent": {"O 2p": 56, "N 2p": 17, "Tl 6s": 12, "Tl 6p": 4, "the rest": 12}, "shares_within_0.3_eV_of_the_conduction_band_bottom_percent": {"N 2p": 42, "O 2p": 33, "Tl 6p": 23, "the rest": 2}, "shares_of_the_highest_filled_state_percent": {"O 2p": 53, "Tl 6s": 17, "N 2p": 16, "Tl 6p": 3, "the rest": 10}, "shares_of_the_lowest_empty_state_percent": {"N 2p": 43, "O 2p": 31, "Tl 6p": 25, "the rest": 1}}, "structure": {"cell": {"a": 5.564, "c": 7.343}, "sites": [["Tl", "3a", 0.2953, 0, "1/3"], ["N", "3b", 0.3103, 0, "5/6"], ["O", "6c", 0.123, 0.4933, 0.0475]], "relaxed_in": "r²SCAN", "starting_structure": "a calculated one from the Materials Project"}, "ground_state": {"method": "r²SCAN", "program": "our DFT code", "energy_above_hull_meV_per_atom": 143, "magnetic_order": "none"}, "run_times": {"this_property": ["Our DFT code, r²SCAN single point with density of states (12 atoms, 100 k-points, 1,152-point k-mesh for the density of states): 22 s on 16 vCPUs (AMD EPYC)."]}}